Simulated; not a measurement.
{"formula": "KLiPaTe3", "space_group": "Cmcm", "property": "effective masses", "method": {"name": "r²SCAN+rVV10 without spin–orbit coupling or phonons, as the bare bands' conductivity masses, averaged over each edge's carriers at 300 K", "program": "The DFT code and BoltzTraP2 26.3.1"}, "notes": ["A carrier's mass is the harmonic mean over directions.", "The distance to the next band is the least at one k-point, among the states within 0.1 eV of the edge.", "The masses are averaged over magnetic domains.", "The moments are held in their order, which a real crystal may have lost at 300 K. Another order, even of nearly the same energy, can halve or double a heavy mass.", "Values are capped at 50 mₑ. A heavier mass is only rough, and the interpolation's noise can make it far too light.", "In reality an actinide's 5f bands are much changed by spin–orbit coupling and by correlation, which are left out, so the figures for any edge that is made of them are only a rough guide.", "The remaining notes are on the crystal's structure and ground state.", "Few compounds of Pa have been made, so a missing competing phase is likelier than usual.", "A partly filled 5f shell has several states in r²SCAN, and a calculation can end in one that is up to 0.1 eV per atom above the lowest, with another gap and another ranking of the magnetic orders.", "With moments on an open 5f shell, the gap in r²SCAN+rVV10 was typically one to two thirds of HSE06's in our tests, both without spin–orbit coupling, which may narrow them.", "With spin–orbit coupling a gap in r²SCAN+rVV10 is usually too narrow, so it needn't be nearer the real one than the gap without.", "r²SCAN+rVV10 can choose the wrong magnetic order, or give one to a crystal that really has none."], "caution": "Some of these results are doubtful; see the notes after them.", "structure": {"cell": {"a": 4.519, "b": 15.051, "c": 11.725}, "sites": [["K", "4c", 0, 0.2527, 0.25], ["Li", "4c", 0, 0.5343, 0.25], ["Pa", "4a", 0, 0, 0], ["Te", "4c", 0, 0.932, 0.25], ["Te", "8f", 0, 0.366, 0.5551]], "relaxed_in": "r²SCAN+rVV10", "starting_structure": "a calculated one from the Open Quantum Materials Database"}, "values": {"electron_mass_mₑ": 5.9, "electron_masses_by_direction_mₑ": {"along a": 2.6, "along b": 12, "along c": 23}, "electron_density_of_states_mass_mₑ": 9.5, "effective_density_of_conduction_states_at_300_K_per_cm3": 7.3e+20, "distance_to_the_next_conduction_band_of_its_spin_eV": 0.0, "hole_mass_mₑ": "over 50", "hole_masses_by_direction_mₑ": {"along a": "over 50", "along c": "over 50", "along b": "over 50"}, "hole_density_of_states_mass_mₑ": 28, "effective_density_of_valence_states_at_300_K_per_cm3": 3.7e+21, "distance_to_the_next_valence_band_of_its_spin_eV": 0.0}, "ground_state": {"method": "r²SCAN+rVV10", "program": "dft", "energy_above_hull_meV_per_atom": 0, "magnetic_order": "antiferromagnetic"}, "notes_on_the_results": {"notes": ["Holes: 360 mₑ along a, 540 along c and 630 along b, with a harmonic mean of 490. Their density-of-states mass, with all bands and valleys, is 28.0 mₑ. At the edge's own wavevector, the next band of its spin lies 0.01 eV lower. Among the states within 0.1 eV of the edge, that vertical distance falls to zero.", "HSE06 puts a band edge in another valley, so the masses may differ from these.", "The gap of these bands, 0.85 eV, is well under HSE06's, 2.26, so their edges may be other states than the real ones, or have other shapes.", "The magnetic cell is twice as large as the crystal's primitive cell. That folds the bands, so the next band can be the same one, brought from another wavevector.", "The remaining notes are on the crystal's structure and ground state.", "The ground state's moments on protactinium are the spins alone, without the orbital moments that spin–orbit coupling brings. The real moments on protactinium, and their order, may be quite different, or they may vanish.", "The ground state's band edges weren't searched for again with spin–orbit coupling, so its gap with that may be too wide."], "on_the_method": {"known_error": "We have no test on magnets or on bands as narrow as its electrons' and holes', whose masses depend strongly on the functional, and whose real carriers often hop as small polarons."}}, "run_times": {"this_property": ["r²SCAN+rVV10 single point with band energies, 6 runs (24 atoms, 48 k-points, spin-polarised): from 17 s (bands at 2 k-points) to 6.4 min (bands at 320 k-points) on 16 vCPUs, summing to 18 min.", "BoltzTraP2, band interpolation and Boltzmann transport (24 atoms, 22 bands, 429 irreducible k-points): 4 s on 4 vCPUs (AMD EPYC).", "Together these used 4.8 vCPU-hours."]}}